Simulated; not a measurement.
{"formula": "BaCoP2O7", "space_group": "P2_1/c", "property": "electric field gradients and quadrupole couplings", "method": {"name": "r²SCAN+U (U = 2.3 eV on Co)", "program": "dft", "known_error": "In our tests on 74 crystals, none a known magnet or with a U, 83 quadrupole couplings lay typically 10% from the measured ones, but small ones can be far off, and in four salts with nearly degenerate d orbitals Fe's Mössbauer splittings were mostly 1.6 to 3 times too large."}, "notes": ["The gradients are for atoms at rest. Vzz is the tensor's principal value of largest size. A coupling is the size of eQVzz/h, for the isotope's tabulated quadrupole moment Q (Stone, IAEA, INDC(NDS)-0833, 2021). A site's number counts its element's sites in the structure's order.", "The gradients are those of the magnetic state, whose order, uneven filling of the orbitals or slight distortion can give a site a gradient or an asymmetry that the structure's symmetry forbids. Where it makes a site's atoms differ, the largest is given. An NQR line leaves out the hyperfine field of that order, which would split it.", "The remaining notes are on the crystal's structure and ground state.", "In our tests on oxides, the gap in r²SCAN with a U missed measured ones by 0.5 eV on average, and was about as often too wide as too narrow.", "r²SCAN+U can choose the wrong magnetic order, or give one to a crystal that really has none."], "caution": "Some of these results are doubtful; see the notes after them.", "structure": {"cell": {"a": 5.516, "b": 8.435, "c": 13.921, "beta": 112.55}, "sites": [["Ba", "4e", 0.062, 0.1407, 0.2832], ["Co", "4e", 0.4235, 0.1564, 0.6095], ["P", "4e", 0.2015, 0.6902, 0.0162], ["P", "4e", 0.4164, 0.5475, 0.6602], ["O", "4e", 0.073, 0.1649, 0.4849], ["O", "4e", 0.2197, 0.6728, 0.9102], ["O", "4e", 0.2753, 0.6267, 0.5471], ["O", "4e", 0.293, 0.0779, 0.8048], ["O", "4e", 0.3026, 0.6254, 0.7333], ["O", "4e", 0.3413, 0.1265, 0.1473], ["O", "4e", 0.4052, 0.5896, 0.1005]], "relaxed_in": "r²SCAN+U (U = 2.3 eV on Co)", "starting_structure": "a guess, made by putting other elements into a known structure and scaling its cell"}, "values": {"sites": {"Ba": {"Vzz_1e21_V_per_m2": -9.06, "asymmetry": 0.85, "isotope": "137Ba", "quadrupole_coupling_size_MHz": 51.7, "highest_NQR_line_MHz": 28.8}, "Co": {"Vzz_1e21_V_per_m2": 8.45, "asymmetry": 0.89, "Vzz_axis": "at 85° to its shortest bond (to O)", "isotope": "59Co", "quadrupole_coupling_size_MHz": 85.8, "highest_NQR_line_MHz": 16.8}, "P1": {"Vzz_1e21_V_per_m2": 5.0, "asymmetry": 0.2}, "P2": {"Vzz_1e21_V_per_m2": 4.98, "asymmetry": 0.28}, "O1": {"Vzz_1e21_V_per_m2": 9.6, "asymmetry": 0.48, "isotope": "17O", "quadrupole_coupling_size_MHz": 5.94, "highest_NQR_line_MHz": 1.71}, "O2": {"Vzz_1e21_V_per_m2": 8.46, "asymmetry": 0.36, "isotope": "17O", "quadrupole_coupling_size_MHz": 5.23, "highest_NQR_line_MHz": 1.53}, "O3": {"Vzz_1e21_V_per_m2": 13.2, "asymmetry": 0.49, "isotope": "17O", "quadrupole_coupling_size_MHz": 8.17, "highest_NQR_line_MHz": 2.35}, "O4": {"Vzz_1e21_V_per_m2": 7.7, "asymmetry": 0.04, "isotope": "17O", "quadrupole_coupling_size_MHz": 4.76, "highest_NQR_line_MHz": 1.43}, "O5": {"Vzz_1e21_V_per_m2": 8.12, "asymmetry": 0.4, "isotope": "17O", "quadrupole_coupling_size_MHz": 5.03, "highest_NQR_line_MHz": 1.46}, "O6": {"Vzz_1e21_V_per_m2": 9.58, "asymmetry": 0.28, "isotope": "17O", "quadrupole_coupling_size_MHz": 5.93, "highest_NQR_line_MHz": 1.75}, "O7": {"Vzz_1e21_V_per_m2": 8.96, "asymmetry": 0.17, "isotope": "17O", "quadrupole_coupling_size_MHz": 5.54, "highest_NQR_line_MHz": 1.65}}}, "ground_state": {"method": "r²SCAN+U", "program": "dft", "energy_above_hull_meV_per_atom": 7, "magnetic_order": "antiferromagnetic", "kind_of_order_is_decided_in_this_method": false}, "notes_on_the_results": {"notes": ["By Löwdin's projections, Co's d orbitals hold 7.18 electrons, and dxy + dx²−y² − (dxz + dyz)/2 − dz² is +0.07, with z along the axis of Vzz. These counts move charge from anions to cations, so they compare only between sites with like neighbours, and to about 0.03 electron. A positive imbalance makes Vzz more positive, but uneven p orbitals, which aren't counted, often outweigh it.", "Where the asymmetry is near 1, Vzz's sign and axis say little.", "The remaining notes are on the crystal's structure and ground state.", "The crystal lies 7 meV per atom above another structure of this formula, a measured one (COD 1001375) in space group P-1.", "The magnetic order is undecided, since the lowest states are too close to rank with confidence.", "The electrons with a U may settle in several states, and this is the lowest that a search found in this cell."]}, "run_times": {"this_property": ["r²SCAN+U single point with electric field gradients (44 atoms, 60 k-points, spin-polarised): 4.9 min on 16 vCPUs (Intel Xeon).", "r²SCAN+U single point (44 atoms, 60 k-points, spin-polarised): 2.4 min on 16 vCPUs (AMD EPYC).", "Together these used 2.0 vCPU-hours."]}}